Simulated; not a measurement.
{"formula": "FePd6Sn", "space_group": "P4/mmm", "property": "band gap", "method": {"name": "HSE06, without phonons or spin–orbit coupling", "program": "dft", "known_error": "In our tests HSE06 closed several narrow gaps, of up to 0.3 eV, and an optical one of 0.75 eV. A zero can also be false where the real crystal has a lower symmetry."}, "notes": ["The remaining notes are on the crystal's structure and ground state.", "r²SCAN puts the magnetic metals Cr, Fe and Co too low in energy beside many of their compounds, so one that has been made can seem unstable, most of all where that element is among its competing phases.", "r²SCAN can give a metal moments that are too large, or that the real one lacks, and can choose the wrong order."], "values": {"band_gap_eV": 0.0}, "structure": {"cell": {"a": 3.95, "c": 7.805}, "sites": [["Fe", "1a", 0, 0, 0], ["Pd", "1c", 0.5, 0.5, 0], ["Pd", "1d", 0.5, 0.5, 0.5], ["Pd", "4i", 0, 0.5, 0.2394], ["Sn", "1b", 0, 0, 0.5]], "relaxed_in": "r²SCAN", "starting_structure": "a calculated one from the Alexandria database"}, "ground_state": {"method": "r²SCAN", "program": "dft", "energy_above_hull_meV_per_atom": 20, "band_gap_eV": 0.0, "band_gap_with_spin_orbit_eV": 0.0, "magnetic_order": "antiferromagnetic"}, "run_times": {"this_property": ["HSE06 single point with band energies (16 atoms, 98 k-points, bands at 12 k-points, spin-polarised): 89 s on 32 vCPUs (AMD EPYC).", "HSE06 single point (16 atoms, 98 k-points, spin-polarised): 92 s on 16 vCPUs (AMD EPYC).", "Together these used 72 vCPU-minutes."]}}